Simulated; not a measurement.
{"material": "amorphous Sb₅₉Si₈Te₂₈Se₅", "nominal_atomic_percent": {"Sb": 59.0, "Se": 5.0, "Si": 8.0, "Te": 28.0}, "how_its_cells_were_made": "A learned potential (a NEP) cooled 6 melts of about 100 atoms (starting temperature 1200 K) at 0.7 to 2.1 K/ps, under 0.3 GPa, and another, PET-MAD, annealed them. VASP, in r²SCAN+rVV10 without spin, then relaxed each glass's atoms and volume at 0 K. The melts were cooled under a load, which was chosen to bring six trial glasses near their measured densities. So fast a quench leaves more disorder than a real glass has, and the composition may really crystallise or unmix.", "cell": "Number 1 of 6. One cell's values scatter about the glass's.", "atoms_in_the_cell": {"Sb": 58, "Se": 5, "Si": 8, "Te": 28}, "structure": {"method": "A learned potential's quench, last relaxed in r²SCAN+rVV10 by our DFT code.", "cubic_cell_side_angstrom": 14.957, "positions_angstrom": {"Sb": [[0.93, 7.74, 6.05], [7.11, 4.76, 6.39], [8.85, 12.5, 3.27], [1.29, 3.54, 7.72], [9.12, 4.65, 10.32], [10.59, 4.06, 0.94], [5.7, 6.65, 1.09], [14.9, 1.25, 0.69], [7.99, 14.35, 5.4], [12.27, 0.1, 0.08], [7.63, 13.51, 9.59], [12.13, 6.14, 11.98], [3.94, 7.01, 12.18], [7.86, 11.46, 14.93], [11.14, 13.12, 10.65], [3.65, 11.55, 9.1], [13.08, 11.09, 11.28], [6.98, 7.43, 5.24], [11.44, 7.38, 7.03], [11.33, 13.83, 4.01], [12.23, 9.19, 3.54], [5.82, 0.77, 3.95], [5.05, 13.18, 1.01], [4.33, 13.28, 3.88], [7.64, 2.78, 14.87], [5.98, 3.95, 2.03], [9.43, 11.27, 9.21], [9.98, 7.17, 14.42], [6.07, 13.19, 7.18], [12.77, 8.02, 0.11], [1.61, 13.85, 3.08], [11.94, 6.36, 4.34], [12.18, 14.17, 8.13], [0.05, 0.33, 5.07], [11.0, 1.44, 2.36], [4.45, 4.25, 5.09], [5.36, 8.56, 7.43], [9.68, 10.02, 4.7], [2.76, 10.73, 13.66], [9.42, 5.71, 3.08], [4.42, 1.69, 6.33], [6.44, 5.23, 9.42], [3.23, 14.53, 11.97], [9.79, 5.02, 7.57], [4.98, 10.3, 0.52], [3.5, 2.47, 1.6], [8.72, 3.21, 4.38], [2.08, 4.29, 14.85], [8.4, 0.4, 1.4], [2.47, 13.44, 14.59], [8.39, 1.89, 10.94], [14.15, 3.42, 13.85], [4.53, 7.17, 3.67], [4.01, 9.98, 3.23], [14.09, 2.37, 3.2], [1.86, 3.84, 3.61], [0.4, 11.52, 4.32], [3.04, 6.97, 0.0]], "Se": [[14.35, 4.79, 6.41], [1.15, 1.88, 12.02], [14.15, 12.42, 8.01], [1.49, 10.98, 10.4], [2.25, 5.38, 11.12]], "Si": [[1.93, 2.08, 5.55], [0.48, 13.98, 9.03], [2.63, 3.52, 12.43], [1.17, 13.17, 11.09], [1.43, 9.76, 2.66], [13.52, 6.14, 8.12], [4.88, 2.93, 12.14], [10.06, 9.12, 12.71]], "Te": [[9.18, 13.95, 14.05], [5.71, 2.03, 9.91], [13.05, 12.57, 2.24], [9.27, 9.2, 1.33], [0.71, 7.39, 3.01], [7.41, 7.91, 9.27], [14.45, 7.44, 12.9], [12.9, 4.44, 9.9], [5.02, 12.31, 11.48], [6.84, 10.66, 6.3], [0.18, 7.79, 9.01], [5.56, 1.19, 13.81], [13.49, 9.43, 6.07], [9.12, 0.76, 8.45], [14.1, 1.14, 9.12], [0.48, 10.34, 0.4], [11.71, 10.76, 13.76], [2.8, 14.08, 7.98], [3.3, 5.58, 7.3], [10.57, 11.91, 6.68], [7.82, 10.19, 12.34], [2.43, 10.19, 6.08], [6.11, 5.14, 12.57], [14.37, 13.17, 12.85], [10.97, 2.94, 6.08], [13.19, 5.16, 1.18], [11.61, 2.15, 13.13], [11.07, 8.39, 10.5]]}}, "density": {"method": "The volume that VASP's r²SCAN+rVV10 gave after the learned potential's quench.", "known_error": "It was about 4% under the measured density in 32 chalcogenide glasses and films.", "g_per_cm3": 5.59}, "thermal_conductivity": {"method": "Calculated by the harmonic theory of Allen and Feldman, in r²SCAN+rVV10 without spin, by our plane-wave PAW DFT code. That relaxed the cell's atoms again at its volume, to 0.003 eV/Å, and found its force constants by perturbation theory, at 300 eV and Γ. They were interpolated to 4×4×4 wavevectors. The long-ranged forces of the Born charges are left out in this cell, where the filled and empty levels at that k-point, which may be a defect's, lie within 0.5 eV, and the levels there are smeared by 0.05 eV. A mode's diffusivity sums its couplings to the others by the heat flux, and we gave that sum's delta function a Gaussian's standard deviation of 0.32 meV, which is four spacings of the lower half of the modes. The modes have Bose–Einstein statistics, and the structure is frozen at every temperature. Anharmonicity, the long free paths of sound waves, any electrons' heat and a film's interfaces are left out.", "known_error": "It usually reads low, and it failed its check on changes. For about 35 chalcogenide glasses and films at room temperature, it gave a median of about 0.75 of the measured value, and 0.6 to 1.15 for eight in ten. Most bulk selenides read about 0.7, as did Ge₂Sb₂Te₅, the best-measured film, while one laboratory's films and two Te-rich glasses mostly read high. It followed the changes among bulk Ge–Ga–Se glasses, but among like tellurides it did worse than assuming none. Other temperatures are unchecked, and many such glasses soften or crystallise below 600 K.", "cautions": ["Some of these results are doubtful; see the notes after them."], "at_300_k_w_per_m_k": 0.13, "along_x_y_and_z_at_300_k_w_per_m_k": [0.143, 0.128, 0.121], "by_temperature_w_per_m_k": {"100 K": 0.122, "150 K": 0.127, "200 K": 0.129, "250 K": 0.13, "300 K": 0.13, "400 K": 0.131, "500 K": 0.131, "600 K": 0.131}, "notes_on_the_results": {"cautions": ["In this cell, some interpolated modes away from Γ are imaginary, and are left out."]}}, "notes_on_the_results": {"remarks": ["3 of the 6 melts showed Bragg peaks at first, and ended amorphous only when cooled again, faster."]}, "run_times": ["r²SCAN+rVV10 relaxation, perturbation theory and Allen–Feldman sums in our DFT code (99 atoms): 2,732 s on 16 vCPUs (AMD EPYC)."]}